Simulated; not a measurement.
{"subject": "Segregation of Cu in place of Sc to the coincidence interface of Al3Sc(111) with N-terminated TiN(111)", "series": ["Guests in place of Sc at the coincidence interface of Al3Sc(111) with N-terminated TiN(111), in which the guest changes", "Cu in place of Sc at the interfaces of Al3Sc (L12), in which the other material or the faces that meet changes"], "method": "Plane-wave PAW r²SCAN, at a cutoff of 510 eV, with no spin–orbit coupling, zero-point energy or entropy. The periodic cell has 156 sites and one guest for every 0.87 nm² of the interface, 10.0 Å from its images. Its size is fixed, and its second interface, whose atoms are held, is 13.0 Å away across the Al3Sc. The learned potential PET-MAD proposed forms at the interface from 24 starts. r²SCAN relaxed 3 of those forms, mostly the likeliest to be lowest. The perfect crystal, in a cell of 108 sites, was searched likewise. Throughout, the perfect crystal included, the guest replaces one Sc atom. It may prefer another sort of site, which isn't compared here. A guest beside a vacancy wasn't tried, and a large one may lie lower there. Nor was it tried on the sites of the TiN or inside that, where it may lie lower. Relaxations ran to 0.015 eV/Å, looser than the program's default, on 4 k-points with a Gaussian smearing of 0.25 eV. Each energy is a single point on 27 k-points, at a smearing of 0.15 eV, with a search for lower electronic states, extrapolated to no smearing. In those the program solves a few k-points and interpolates to the rest, which isn't its default, and the search's trials take a coarser mesh. The other cells' meshes are about as dense. The other methods are such single points on r²SCAN's lowest structures, scaled to their own volume of Al3Sc: PBEsol (480 eV, lengths × 0.9961) and RPBE (480 eV, lengths × 1.0128). Neighbours are an element's atoms up to 1.25 times as far as its nearest. A segregation energy is a form's energy less that of the guest's lowest form in the perfect crystal, so a negative one means that the interface binds it. Whether the guest would dissolve or precipitate isn't tested.", "known_errors": "In our tests on 6 cases at interfaces, twice the area moved the lowest segregation energy by 0.04 eV on average (8% of the mean size, and at most 0.11 eV), and the change in the work of separation by 0.07 eV on average (8% of the mean size, and at most 0.18 eV). Harder searches on other potentials found a form over 0.05 eV lower, in the bulk or at the interface, in none of 20 random cases, and on the faces in 4 of 20. None of those tests had a compound wire or SiO2. ", "lab_check": "Too few measurements could be compared to pass or fail our segregation energies at interfaces. Against the only one, a loosely measured enthalpy at Al's interface with Al₂O₃, r²SCAN bound the guest too weakly, by 57% of the measured size.", "clean_interface": {"method": "r²SCAN", "surface_cells_of_wire_and_partner": [1, 4], "angle_between_their_shortest_lattice_vectors_deg": 0.0, "wire_strain_percent": 0, "partner_principal_strains_percent": [-3.4, -3.4], "wire_thickness_A": 13.0, "partner_thickness_A": 8.8, "wire_atoms_in_a_full_layer": 12, "wire_atoms_added_at_the_interface": 0, "wires_outer_layers": [{"atoms": 12, "spacing_from_the_partners_first_layer_A": 1.15}], "pairs_across_the_interface": {"Al-N": {"shortest_A": 1.98, "within_2.3_A": {"pairs_per_nm2": 31.1, "mean_A": 1.98}}, "Al-Ti": {"shortest_A": 2.95, "within_3.37_A": {"pairs_per_nm2": 31.1, "mean_A": 2.96}}, "Sc-N": {"shortest_A": 2.16, "within_2.89_A": {"pairs_per_nm2": 10.4, "mean_A": 2.16}}, "Sc-Ti": {"shortest_A": 3.1, "within_3.96_A": {"pairs_per_nm2": 10.4, "mean_A": 3.1}}}, "work_of_separation_J_m2": 4.72, "work_of_parting_one_layer_within_the_wire_J_m2": 2.67, "found_by": "learned potentials' searches over translations and the number of the wire's formula units, with the lowest forms relaxed in r²SCAN. The orientation and termination were chosen, and the interface was kept sharp."}, "in_the_perfect_crystal": [{"form": "in place of Sc", "r²SCAN": {"site_without_the_guest": {"neighbours": "12 Al at a mean 2.89 Å", "Voronoi_volume_A3": 17.1}, "guest_off_that_site_A": 0.47, "guest_to_neighbours_A": {"Al": [2.56, 2.56, 2.56, 2.57, 2.83, 2.83, 2.85, 2.86, 3.15, 3.15, 3.16, 3.18]}, "guest_Voronoi_volume_A3": 15.9, "largest_move_of_the_host_A": 0.09, "guest_Bader_charge_e": -0.91}}], "at_the_interface": [{"form": "in place of Sc, 3.0 Å from the plane (the roomiest site)", "such_places_per_nm2": 3.46, "r²SCAN": {"site_without_the_guest": {"neighbours": "12 Al at a mean 2.91 Å and 6 N at a mean 4.36 Å", "Voronoi_volume_A3": 17.3}, "guest_off_that_site_A": 0.41, "guest_to_neighbours_A": {"Al": [2.6, 2.61, 2.62, 2.81, 2.82, 2.83, 2.83, 2.85, 2.86, 3.14, 3.17, 3.17], "N": [3.5, 3.51, 3.52]}, "guest_Voronoi_volume_A3": 16.1, "largest_move_of_the_host_A": 0.1, "guest_Bader_charge_e": -0.98, "segregation_energy_eV": -0.47}}, {"form": "in place of Sc, 0.7 Å from the plane (the tightest site)", "such_places_per_nm2": 3.46, "r²SCAN": {"site_without_the_guest": {"neighbours": "3 N at a mean 2.16 Å and 9 Al at a mean 2.88 Å", "Voronoi_volume_A3": 13.5}, "guest_off_that_site_A": 0.47, "guest_to_neighbours_A": {"Al": [2.46, 2.46, 2.46, 2.89, 2.89, 2.9, 2.9, 2.9, 2.9], "N": [2.5, 2.5, 2.5]}, "guest_Voronoi_volume_A3": 13.6, "largest_move_of_the_host_A": 0.08, "guest_Bader_charge_e": -0.95, "segregation_energy_eV": -0.4}}], "lowest_form": {"segregation_energy_eV": {"r²SCAN": -0.47, "PBEsol": -0.44, "RPBE": -0.38}, "agreement": "The methods agree on the sign. In r²SCAN, PBEsol and RPBE the interface binds the guest. They span 0.09 eV, or 19% of the largest."}, "cohesion": {"method": "The cell is parted between its two materials by 13 Å of vacuum, with a dipole correction, and relaxed. The change in the work of separation is the guest's energy on the faces less that in its lowest form at the interface (Rice and Wang's measure), so a positive one strengthens it and a negative one embrittles it. This is ideal brittle parting, with no plasticity, and it matters only as far as the guest gathers there. r²SCAN relaxed 4 of the potential's forms on the faces. The two materials stay joined at the cell's second interface.", "lab_check": "This sort missed its lab check, of the sign of a guest's effect on adhesion. With the guest in the lowest form that counted on either face, r²SCAN (in some cases r²SCAN+rVV10) had the right sign in 12 of 13 cases where it lowers a measured adhesion, and in 6 of 11 where it raises one (3 of 11 before we found values on oxides' faces unsound, and stopped counting them). With the guest kept on the wire's face those were 9 of 13 and 9 of 11. Most of the measurements are loose, and a bare face can be far more reactive than a real one.", "doubts": ["Some of these results are doubtful; see the notes after them."], "with_the_guest_on_the_face_of_the_wire": {"form": "in place of Sc, 0.4 Å beneath the outermost plane of the face of Al3Sc, though open to the vacuum", "r²SCAN": {"site_without_the_guest": {"neighbours": "9 Al at a mean 2.88 Å"}, "guest_off_that_site_A": 0.43, "guest_to_neighbours_A": {"Al": [2.55, 2.56, 2.59, 2.6, 2.81, 2.86, 2.88]}, "largest_move_of_the_host_A": 0.12, "guest_Bader_charge_e": -1.01, "change_in_work_function_eV": -0.06, "segregation_energy_eV": -0.53}, "change_in_work_of_separation_eV_per_guest": {"r²SCAN": -0.05, "PBEsol": -0.06, "RPBE": -0.02}, "at_this_coverage": {"r²SCAN": {"J_m2": -0.01, "percent_of_the_clean_work": -0.2}}, "agreement": "In PBEsol it lowers the work of this parting, which may not be the easiest. In r²SCAN and RPBE the value is within 0.05 eV of zero. They span 0.04 eV, or 67% of the largest.", "on_another_form": "In RPBE the change is that of another of r²SCAN's forms there, which lies lower in that method."}, "with_the_guest_on_the_face_of_the_other_material": "No form there counted, so there's no value, though that parting may be the easier one.", "notes_on_the_results": {"doubts": ["The clean Al3Sc parts more easily within itself, so this isn't where the joint would break, and its own atoms may also gain by staying on the other face."]}}, "structure": {"about": "The lowest form at the interface, relaxed in r²SCAN, in Å, from the guest outwards. The interface is normal to z.", "cell": [[8.669, 5.005, 0.0], [-8.669, 5.005, 0.0], [2.89, -1.668, 21.847]], "atoms": "Cu 0.00 0.00 0.00; Al 1.42 0.84 2.01; Al -0.03 -1.65 2.01; Al -1.47 0.84 2.01; Al 2.78 0.03 -0.41; Al 1.36 -2.43 -0.41; Al 1.39 2.43 -0.41; Al -1.41 -2.42 -0.41; Al -1.44 2.43 -0.41; Al -2.83 0.03 -0.41; Al 1.37 -0.79 -2.72; Al -0.03 1.62 -2.72; Al -1.43 -0.80 -2.72; N 1.38 -0.80 3.12; N -0.03 1.63 3.11; N -1.43 -0.80 3.11; Sc 2.88 -1.67 1.85; Sc -0.03 3.37 1.85; Sc -2.94 -1.67 1.85; Sc 2.89 1.70 -2.77; Sc -0.03 -3.36 -2.77; Sc -2.95 1.69 -2.77; Ti -0.03 0.01 4.47; N 2.87 1.69 3.05; N -0.03 -3.34 3.05; N -2.92 1.68 3.05; Al 4.34 0.81 2.03; Al 1.46 -4.18 2.03; Al -4.39 0.82 2.03; Al 4.30 2.50 -0.42; Al -4.35 2.50 -0.42; Al 4.29 -0.81 -2.77; Al 1.42 4.16 -2.78; Al -2.90 -3.32 -2.78; Al -1.48 4.16 -2.78; Al -4.35 -0.81 -2.78; Ti 2.86 0.00 4.46; Ti 1.43 -2.48 4.46; Ti 1.41 2.51 4.46; Ti -1.48 -2.48 4.46; Ti -1.46 2.51 4.46; Ti -2.91 0.00 4.46; Al 1.42 0.84 -5.12; Al -0.03 -1.66 -5.12; Al -1.47 0.84 -5.13; N 4.34 -0.81 3.17; N 2.86 -3.37 3.17; N -4.39 -0.80 3.17; Sc 5.75 0.01 -0.42; Sc -5.80 0.01 -0.42; N 1.42 0.84 5.69; N -0.03 -1.66 5.70; N -1.47 0.84 5.69; Sc 2.86 -1.66 -5.16; Sc -0.03 3.34 -5.16; Sc -2.92 -1.66 -5.16; Al 5.76 -1.61 2.03; Al -5.81 -1.61 2.03; N 2.87 -1.66 5.69; N -0.03 3.35 5.69; N -2.92 -1.66 5.69; Al -5.82 1.68 -2.77; Ti 4.30 -2.49 4.47; Ti 4.31 2.51 4.47; Al 4.31 0.84 -5.14; Al 2.86 3.35 -5.14; N 5.75 1.64 3.17; Al -2.92 3.35 -5.14; Al -4.37 0.84 -5.14; Ti 1.42 -0.83 6.94; Ti -0.03 1.67 6.94; Ti -1.47 -0.83 6.94; N 4.30 0.84 5.70; N 1.41 -4.16 5.70; N 2.86 3.34 5.70; N -1.47 -4.16 5.70; N -4.35 0.84 5.70; Ti 5.75 0.01 4.50; Ti -5.81 0.01 4.50; Al 7.16 0.83 2.03; Sc -0.03 0.01 -7.52; Ti 2.86 1.68 6.95; Ti -0.03 -3.33 6.95; Ti -2.91 1.68 6.95; N 7.16 -0.81 3.17; N -7.22 -0.80 3.17; Al 2.86 0.00 -7.52; Al 1.43 -2.49 -7.51; Al 1.41 2.52 -7.52; Al -1.48 -2.49 -7.52; Al -1.46 2.52 -7.51; Al -2.92 0.00 -7.52; N -0.03 0.01 8.21; Ti 4.30 -0.82 6.95; Ti 2.86 -3.33 6.95; Ti 1.42 4.17 6.95; Ti -4.36 -0.82 6.95; N 5.75 -1.67 5.70; N 2.86 0.01 8.19; N 1.41 -2.50 8.19; N 1.42 2.51 8.19; N -1.46 -2.50 8.19; N -1.48 2.51 8.19; N -2.91 0.01 8.19; Al -8.70 0.03 -0.42; Al 7.19 0.84 -5.14; Al -7.25 0.84 -5.14; Al -0.03 5.00 -7.52; Al -4.35 -2.49 -7.52; Al -4.37 2.52 -7.52; Ti 5.76 1.68 6.95; Sc 5.75 0.01 -7.53; Sc -5.81 0.01 -7.53; Ti 1.41 0.84 9.43; Ti -0.03 -1.65 9.43; Ti -1.46 0.84 9.43; N 4.30 2.51 8.19; N 4.32 -2.50 8.19; N -0.03 -4.99 8.19; Ti 8.64 0.00 4.47; Ti 2.86 -1.66 9.40; Ti -0.03 3.34 9.40; Ti -2.92 -1.66 9.40; N 5.75 0.01 8.20; Ti 7.20 -0.83 6.95; N -5.81 0.01 8.21; Al 1.37 -0.80 -9.99; Al -0.03 1.62 -9.99; Al -1.43 -0.80 -9.99; Sc 2.86 1.68 -9.80; Sc -0.03 -3.33 -9.80; Sc -2.92 1.68 -9.80; Ti 4.32 0.84 9.43; Ti 1.43 -4.17 9.43; Ti -4.37 0.84 9.43; N 1.45 -0.84 10.73; N -0.03 1.71 10.73; N -1.50 -0.84 10.73; Al 4.35 -0.80 -9.99; Al -1.52 4.20 -9.99; Al -4.40 -0.80 -9.99; Ti 5.75 -1.65 9.43; Ti -5.80 -1.65 9.43; N 2.86 1.68 10.87; N -0.03 -3.33 10.87; N 4.28 -0.84 10.73; N 2.86 -3.29 10.73; N 1.39 4.16 10.73; N -2.92 -3.29 10.73; N -4.33 -0.84 10.73; Al 5.75 1.62 -9.99; Al -5.81 1.62 -9.99; Ti 7.19 0.84 9.43; Al -7.21 -0.80 -9.99; N 5.75 -3.33 10.87; N 7.23 -0.84 10.73"}, "run_times": ["relaxations with the learned potential PET-MAD, which propose the guest's sites, 3 runs (108 to 156 atoms): 100 to 149 s each on 16 vCPUs (AMD EPYC, Intel Xeon).", "r²SCAN relaxation, 14 runs (108 to 156 atoms): 79 to 592 s each on 8 vCPUs (AMD EPYC, AMD EPYC 9755, Intel Xeon).", "r²SCAN single point, with a search for lower electronic states, in the DFT code, 2 runs (108 atoms): 353 to 355 s each on 8 vCPUs (AMD EPYC, Intel Xeon).", "PBEsol stresses of the perfect crystal, for its lattice, in the DFT code (4 atoms): 5 s on 16 vCPUs (AMD EPYC).", "PBEsol single point, with a search for lower electronic states, in the DFT code, 2 runs (108 atoms): 137 to 424 s each on 8 vCPUs (AMD EPYC, Intel Xeon).", "RPBE stresses of the perfect crystal, for its lattice, in the DFT code (4 atoms): 5 s on 16 vCPUs (AMD EPYC).", "RPBE single point, with a search for lower electronic states, in the DFT code, 2 runs (108 atoms): 140 to 166 s each on 8 vCPUs (AMD EPYC, Intel Xeon).", "r²SCAN single point, with a search for lower electronic states, in the DFT code, 6 runs (156 atoms): 428 to 2,183 s each on 16 vCPUs (AMD EPYC, Intel Xeon).", "PBEsol single point, with a search for lower electronic states, in the DFT code (156 atoms): 278 s on 16 vCPUs (Intel Xeon).", "PBEsol single point, with a search for lower electronic states, in the DFT code, 2 runs (156 atoms): 19 to 27 s each on one H200.", "RPBE single point, with a search for lower electronic states, in the DFT code (156 atoms): 1,381 s on 16 vCPUs (Intel Xeon).", "RPBE single point, with a search for lower electronic states, in the DFT code, 2 runs (156 atoms): 25 to 43 s each on one H200.", "PBEsol single point, with a search for lower electronic states, in the DFT code, 2 runs (156 atoms): 28 to 30 s each on one H100.", "RPBE single point, with a search for lower electronic states, in the DFT code, 2 runs (156 atoms): 27 s each on one H100."]}